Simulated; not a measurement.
{"property": "how strain changes a hop's barrier", "host": "silicon", "formula": "Si", "defect": "C on a site of Si paired with a vacancy of Si", "symbol": "C_Si–v_Si", "method": "Plane-wave PAW DFT, in a supercell of 256 sites with one k-point away from Γ, Gaussian smearing of 0.01 eV and no symmetry, at 0 K and without vibrations, dispersion or spin–orbit coupling. The starts are the lowest form and the highest saddle of the lowest path for long-range travel that a search with elastic bands had found in r²SCAN, without strain and with an older build. That path keeps the vacancy within 4.6 Å of the guest. r²SCAN relaxed the atoms to 0.005 eV/Å without strain, and to 0.01 at each strain of the series. The saddle, to twice those forces, came from a minimum-mode search that tested its curvature and order once but not its ends, and was mostly followed by relaxations across that mode and our own Newton steps along it. HSE06, PBEsol and DD-r²SCAN each moved the atoms again, without strain. Each method has its own lattice and elastic constants, and its cutoff's middle is 450 eV in r²SCAN, 390 eV in HSE06, 390 eV in PBEsol and 450 eV in DD-r²SCAN. DD-r²SCAN is a dielectric-dependent global hybrid on r²SCAN, whose 8.5% of exact exchange is the inverse of r²SCAN's optical permittivity. Each relaxed cell was searched for lower electronic states, with an open shell's net spin held. A strained one starts from the unstrained structure and magnetic order, so another form may come lower under strain. Dipoles come from the stress less the perfect supercell's, averaged over the defect's own symmetry. Charged formation energies have Kumagai and Oba's correction, with r²SCAN's static permittivity and its slope in the strain. Their dipoles take the band edge's own slope, in place of the program's estimated offset. A barrier is a plain difference of energies.", "known_error": "This kind missed its check against measurements. The main methods missed five measured migration volumes, all small, by 93% of their mean size on average. Only one was in a host with a gap, germanium, where r²SCAN has the right sign but over twice the size. No saddle's anisotropy was checked. A migration volume can depend on the supercell's size, mostly in oxides and Ge. In r²SCAN a larger supercell changed 13 of 77 migration volumes by over 10% and 0.5 Å³, with a median of 19% among those. Ten of them were among the 32 in oxides, and two among the five in Ge.", "definitions": "Strain and stress are positive in tension. The conventional cell's a lies along x and its b in the plane of x and y, and tensors are listed as xx, yy, zz, yz, xz and xy. The elastic dipole is minus the formation energy's slope in the strain, with the atoms' chemical potentials fixed. The relaxation volume is that energy's slope in the pressure, where 1 Å³ is 6.24 meV/GPa. It's the crystal's change of volume at a fixed number of sites. An atom's listed neighbours are only its nearest, and may leave out bonds that are over about a tenth longer. So these volumes and the series leave out the new site that a vacancy's atom may take elsewhere, which its formation volume and enthalpy would include. A charged defect's values depend on where its electrons go, and have the Fermi level tied to the valence band's top unless they name the conduction band. Where a strain splits either edge, dipoles and slopes take its mean. The barrier is the saddle's energy over the lowest form's, which needn't lie beside it, and leaves out the defect's formation. The migration dipole is the saddle's less the mean over the lowest form's orientations, and a positive migration volume means that pressure raises the barrier. Under biaxial strain the crystal is a film on the named plane with a free face, and under uniaxial stress a bar along the named direction with free sides, both by linear elasticity. Slopes are for the printed orientation under each equivalent plane or direction. The series takes at each sign the one that lowers the energy most, as if the defect could turn, and does so for the form and the saddle separately, so it gives the easiest copy of this hop, which needn't be enough for long-range travel. The barrier's slopes hold only while a strain splits the lowest form's orientations by less than kT.", "notes": ["Another saddle on the path lay within 0.15 eV of this one, and could become the highest under strain.", "Another form lay within 0.15 eV of the lowest, and could fall below it under strain.", "This charge needn't be the stable one at a given Fermi level.", "PBEsol has no value for the saddle, since its run didn't finish."], "host_crystal": {"space_group": "Fd-3m", "a_b_c_Å": {"r²SCAN": [5.444, 5.444, 5.444], "HSE06": [5.439, 5.439, 5.439], "PBEsol": [5.432, 5.432, 5.432], "DD-r²SCAN": [5.438, 5.438, 5.438]}, "volume_per_atom_Å3": {"r²SCAN": 20.17, "HSE06": 20.11, "PBEsol": 20.04, "DD-r²SCAN": 20.1}, "bulk_modulus_GPa": {"r²SCAN": 97, "HSE06": 98, "PBEsol": 94, "DD-r²SCAN": 99}, "elastic_constants_in_r²SCAN_GPa": {"C11": 168, "C12": 61, "C44": 81}, "band_gap_eV": {"r²SCAN": 0.77, "HSE06": 1.14, "PBEsol": 0.47, "DD-r²SCAN": 1.13}, "gap_under_pressure_meV_per_GPa": {"r²SCAN": -17.7, "HSE06": -17.8, "PBEsol": -18.8, "DD-r²SCAN": -17.0}}, "lowest_form": {"charge": -1, "net_spin_μB": 1, "structure_in_r²SCAN": {"point_group_within_0.04_Å": "m", "in_words": "One C has 3 Si at 1.86 to 1.87 Å, and lies 0.49 Å from a site of Si, which in the perfect crystal has 4 neighbours at a mean 2.36 Å. A site of Si, which in the perfect crystal has 4 neighbours at a mean 2.36 Å, is empty, with 2 Si at 2.01 Å, 1 Si at 2.40 Å and 1 C at 2.85 Å from its middle. The host's other largest moves are Si by 0.45 Å, Si by 0.45 Å, Si by 0.38 Å and Si by 0.38 Å. The largest moments, in μB, are 0.46 on Si.", "nearest_atoms_Å": ["C 0.82 0.82 0.82", "Si -0.51 1.75 1.74", "Si 1.74 1.75 -0.51", "Si 1.74 -0.52 1.74", "Si 0.20 -2.19 -1.89", "Si -1.89 -2.19 0.20", "Si -2.22 0.53 -2.22"]}, "Bader_charges_and_volumes_in_r²SCAN": "C -2.55 e and 23.2 Å³", "elastic_dipole_eV": {"r²SCAN": [-21.7, -13.4, -21.7, 4.7, 12.5, 4.7], "HSE06": [-22.9, -14.0, -22.9, 4.8, 13.3, 4.8], "PBEsol": [-23.6, -16.1, -23.6, 4.9, 11.6, 4.9], "DD-r²SCAN": [-22.4, -13.6, -22.4, 4.7, 13.0, 4.7]}, "relaxation_volume_Å3": {"r²SCAN": -31.4, "HSE06": -32.6, "PBEsol": -36.1, "DD-r²SCAN": -31.5}, "relaxation_volume_with_the_Fermi_level_at_the_conduction_band_Å3": {"r²SCAN": -28.5, "HSE06": -29.8, "PBEsol": -33.1, "DD-r²SCAN": -28.8}}, "saddle": {"charge": -1, "net_spin_μB": 1, "structure_in_r²SCAN": {"point_group_within_0.04_Å": "1", "in_words": "One C lies between the sites, with 3 Si at 1.85 to 1.99 Å. One Si lies between the sites, with 1 C at 1.85 Å and 1 Si at 2.44 Å. A site of Si, which in the perfect crystal has 4 neighbours at a mean 2.36 Å, is empty, with 3 Si at 2.04 to 2.17 Å from its middle. A site of Si, which in the perfect crystal has 4 neighbours at a mean 2.36 Å, is empty, with 2 Si at 2.07 to 2.08 Å and 1 Si at 2.37 Å from its middle. A site of Si, which in the perfect crystal has 4 neighbours at a mean 2.36 Å, is empty, with 1 Si at 2.07 Å and 1 Si at 2.28 Å from its middle. The host's other largest moves are Si by 0.60 Å, Si by 0.54 Å, Si by 0.46 Å and Si by 0.44 Å. The largest moments, in μB, are 0.22 on Si.", "nearest_atoms_Å": ["C -1.22 0.24 0.03", "Si 0.50 -0.10 0.64", "Si -2.25 -1.39 -0.35", "Si -1.31 1.76 -1.26", "Si 0.56 -1.53 -3.00", "Si 2.68 0.53 -2.99", "Si -2.36 0.76 2.24", "Si 2.68 -1.65 -0.09", "Si 1.58 2.00 1.22", "Si 0.41 -1.74 2.46"]}, "Bader_charges_and_volumes_in_r²SCAN": "C -2.27 e and 18.9 Å³; Si +0.90 e and 16.6 Å³", "elastic_dipole_eV": {"r²SCAN": [-21.3, -37.8, -10.5, 3.2, 8.7, -11.9], "HSE06": [-23.5, -40.4, -11.9, 3.2, 8.8, -12.6], "DD-r²SCAN": [-22.2, -39.1, -11.1, 2.9, 9.0, -12.4]}, "relaxation_volume_Å3": {"r²SCAN": -38.4, "HSE06": -41.3, "DD-r²SCAN": -39.1}, "relaxation_volume_with_the_Fermi_level_at_the_conduction_band_Å3": {"r²SCAN": -35.6, "HSE06": -38.5, "DD-r²SCAN": -36.4}}, "hop": {"largest_moves_between_its_ends": "C by (0.1, 0.7, -1.6) Å and Si by (-0.5, -0.1, 1.3) Å", "barrier_eV": {"r²SCAN": 2.72, "HSE06": 2.74, "DD-r²SCAN": 2.83}, "migration_dipole_eV": {"r²SCAN": [-2.3, -18.8, 8.4, 3.2, 8.7, -11.9], "HSE06": [-3.6, -20.5, 8.1, 3.2, 8.8, -12.6], "DD-r²SCAN": [-2.7, -19.7, 8.3, 2.9, 9.0, -12.4]}, "migration_volume_Å3": {"r²SCAN": -7.0, "HSE06": -8.7, "DD-r²SCAN": -7.6}, "slopes_of_the_barrier": {"meV_per_%_of_biaxial_strain": {"(0 0 1)": {"r²SCAN": 273, "HSE06": 301, "DD-r²SCAN": 285}, "(0 1 0)": {"r²SCAN": -199, "HSE06": -197, "DD-r²SCAN": -200}, "(1 0 0)": {"r²SCAN": 87, "HSE06": 97, "DD-r²SCAN": 93}}, "meV_per_%_of_strain_under_uniaxial_stress": {"[1 1 0]": {"r²SCAN": 255, "HSE06": 275, "DD-r²SCAN": 265}, "[1 -1 0]": {"r²SCAN": 1, "HSE06": 6, "DD-r²SCAN": 2}, "[1 0 -1]": {"r²SCAN": -1, "HSE06": 2, "DD-r²SCAN": 2}, "[0 1 1]": {"r²SCAN": 7, "HSE06": 11, "DD-r²SCAN": 13}, "[1 0 1]": {"r²SCAN": -186, "HSE06": -186, "DD-r²SCAN": -189}, "[0 1 -1]": {"r²SCAN": 75, "HSE06": 79, "DD-r²SCAN": 75}}}, "classical_rates_with_an_assumed_prefactor_of_1e13_per_s": {"at_400_°C": {"log10_of_hops_per_s": {"r²SCAN": -7.4, "HSE06": -7.5, "DD-r²SCAN": -8.2}, "factor_at_1_GPa_of_pressure": {"r²SCAN": 2.1, "HSE06": 2.6, "DD-r²SCAN": 2.3}, "range_of_the_methods_in_decades": 0.8}, "at_1000_°C": {"log10_of_hops_per_s": {"r²SCAN": 2.2, "HSE06": 2.1, "DD-r²SCAN": 1.8}, "factor_at_1_GPa_of_pressure": {"r²SCAN": 1.5, "HSE06": 1.6, "DD-r²SCAN": 1.5}, "range_of_the_methods_in_decades": 0.4}}}, "agreement_of_the_methods": "Each of the defect's volumes and slopes has 3 to 4 methods. Of the 12 that aren't close to zero, they agree on every sign, and their range is a median 8% of the largest size. With r²SCAN in a supercell of 512 sites with its own shape and k-point, the migration volume is -7.0 Å³ against -7.0, which differs by 0% of the host's volume per atom. Its dipole's components change by up to 0.2 eV and its principal values by 0.1, of at most 26.5. The barrier there is 2.72 eV again.", "series_in_r²SCAN": {"hydrostatic_pressure": {"volume_change_%": [-1.5, 0.0, 1.5], "pressure_GPa": [1.5, 0.0, -1.4], "lowest_form": {"mean_distance_from_C_to_its_3_nearest_Si_Å": [1.859, 1.864, 1.869], "mean_distance_from_an_empty_site_of_Si_to_its_neighbours_Å": [2.264, 2.315, 2.367]}, "saddle": {"mean_distance_from_C_to_its_3_nearest_Si_Å": [1.926, 1.939, 1.95], "mean_distance_from_an_empty_site_of_Si_to_its_neighbours_less_any_that_has_left_its_site_Å": [2.121, 2.146, 2.174]}, "barrier_eV": [2.658, 2.723, 2.783]}, "biaxial_strain_on_(0 0 1)_unless_another_is_named": {"strain_%": [-2.0, -1.0, 0.0, 1.0, 2.0], "stress_GPa": [-3.91, -1.9, 0.0, 1.78, 3.46], "volume_change_per_unit_strain": 1.27, "lowest_form": {"plane": ["(0 1 0)", "(0 1 0)", null, "(0 0 1)", "(0 0 1)"], "mean_distance_from_C_to_its_3_nearest_Si_Å": [1.856, 1.86, 1.864, 1.869, 1.875], "mean_distance_from_an_empty_site_of_Si_to_its_neighbours_Å": [2.243, 2.276, 2.315, 2.356, 2.4]}, "saddle": {"plane": ["(0 0 1)", "(0 0 1)", null, "(0 1 0)", "(0 1 0)"], "mean_distance_from_C_to_its_3_nearest_Si_Å": [1.929, 1.933, 1.939, 1.954, 1.971], "mean_distance_from_an_empty_site_of_Si_to_its_neighbours_less_any_that_has_left_its_site_Å": [2.107, 2.126, 2.146, 2.169, 2.194]}, "barrier_eV": [2.344, 2.54, 2.723, 2.579, 2.444]}, "uniaxial_stress_along_[1 1 0]_unless_another_is_named": {"strain_%": [-1.0, 0.0, 1.0], "stress_GPa": [-1.76, 0.0, 1.69], "volume_change_per_unit_strain": 0.59, "lowest_form": {"direction": ["[1 0 -1]", null, "[1 0 1]"], "mean_distance_from_C_to_its_3_nearest_Si_Å": [1.861, 1.864, 1.865], "mean_distance_from_an_empty_site_of_Si_to_its_neighbours_Å": [2.297, 2.315, 2.333]}, "saddle": {"direction": ["[1 1 0]", null, "[1 0 1]"], "mean_distance_from_C_to_its_3_nearest_Si_Å": [1.939, 1.939, 1.949], "mean_distance_from_an_empty_site_of_Si_to_its_neighbours_less_any_that_has_left_its_site_Å": [2.138, 2.146, 2.164]}, "barrier_eV": [2.643, 2.723, 2.626]}}, "run_times": ["r²SCAN relaxation and search for lower states of the perfect supercell, in the DFT code (256 atoms): 158 s on 16 vCPUs (AMD EPYC).", "r²SCAN relaxation and search for lower states, in the DFT code (255 atoms): 632 s on 16 vCPUs (AMD EPYC).", "r²SCAN relaxations and searches for lower states under strain of the perfect supercell, in the DFT code, 6 runs (256 atoms): 170 to 340 s each on 16 vCPUs (AMD EPYC).", "r²SCAN relaxations and searches for lower states under strain, in the DFT code (255 atoms): 1,607 s on 16 vCPUs (AMD EPYC).", "r²SCAN saddle search and search for lower states, in the DFT code (255 atoms): 1,602 s on 16 vCPUs (AMD EPYC).", "r²SCAN saddle searches and searches for lower states under strain, in the DFT code (255 atoms): 2,307 s on 16 vCPUs (AMD EPYC).", "HSE06 relaxation and search for lower states of the perfect supercell, in the DFT code (256 atoms): 30 s on one H200.", "HSE06 relaxation and search for lower states, in the DFT code (255 atoms): 37 s on one H200.", "HSE06 saddle search and search for lower states, in the DFT code (255 atoms): 67 s on one H200.", "PBEsol relaxation and search for lower states of the perfect supercell, in the DFT code (256 atoms): 60 s on 16 vCPUs (AMD EPYC).", "PBEsol relaxation and search for lower states, in the DFT code (255 atoms): 145 s on 16 vCPUs (AMD EPYC).", "PBEsol saddle search and search for lower states, in the DFT code, 2 runs (255 atoms): 1,769 to 2,344 s each on 16 vCPUs (AMD EPYC).", "DD-r²SCAN relaxation and search for lower states of the perfect supercell, in the DFT code (256 atoms): 47 s on one H200.", "DD-r²SCAN relaxation and search for lower states, in the DFT code (255 atoms): 48 s on one H100.", "DD-r²SCAN saddle search and search for lower states, in the DFT code (255 atoms): 74 s on one H200.", "r²SCAN relaxation and search for lower states of the perfect supercell, in the DFT code (512 atoms): 308 s on 32 vCPUs (AMD EPYC).", "r²SCAN relaxation and search for lower states, in the DFT code (511 atoms): 462 s on 32 vCPUs (AMD EPYC).", "r²SCAN saddle search and search for lower states, in the DFT code (511 atoms): 698 s on 32 vCPUs (AMD EPYC)."]}